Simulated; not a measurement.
{"formula": "PuZn2P2", "space_group": "P-3m1", "property": "optical response and colour of a metal", "method": {"name": "r²SCAN", "program": "dft", "known_error": "In our tests on 21 metals, its reflectance near 633 nm missed the measured one by 4 percentage points in the median, but by 19 to 28 in copper, TiN and AuAl₂, and in an earlier test by 38 in VN."}, "notes": ["The spectrum is that of independent particles, without local fields or spin–orbit coupling. The free electrons' damping isn't calculated, but taken as 0.1 eV. The transitions between bands are smeared by 0.1 eV, and their lifetimes, which would smooth peaks and dips, are left out.", "A reflectance is a flat surface's at normal incidence, and the colour is that of its mirror reflection in daylight. They and ε are means over polarisations. The film is free-standing and has that mean ε, and the sunlight is AM1.5G. The sphere is far smaller than the wavelength, and a value for a range is a mean over photon energy.", "These are the figures of the magnetic order that is given, and can change much with that order. The plasma energy and colour can be far off if the moments are false. Correlation, which makes the electrons of a narrow f band heavier, is left out, so the real plasma energies are probably lower. r²SCAN misplaces the f levels of Pu, so the transitions from or to them are unreliable.", "The remaining notes are on the crystal's structure and ground state.", "A partly filled 5f shell has several states in r²SCAN, and a calculation can end in one that is up to 0.1 eV per atom above the lowest, with another gap and another ranking of the magnetic orders. In our tests, r²SCAN's volumes for metals with moments on plutonium ran from 6% too small to 10% too large.", "The ground state's moments on plutonium are the spins alone, without the orbital moments that spin–orbit coupling brings. The real moments on plutonium, and their order, may be quite different, and in many such metals they vanish.", "DFT can miss strong correlation in the 5f bands of plutonium, so the real states at the Fermi level may be quite different.", "r²SCAN can give a metal moments that are too large, or that the real one lacks, and can choose the wrong order."], "caution": "Some of these results are doubtful; see the notes after them.", "structure": {"cell": {"a": 4.026, "c": 6.698}, "sites": [["Pu", "1a", 0, 0, 0], ["Zn", "2d", "1/3", "2/3", 0.3632], ["P", "2d", "1/3", "2/3", 0.7361]], "relaxed_in": "r²SCAN", "starting_structure": "a calculated one, made by putting other elements into a structure from the Materials Project or the Crystallography Open Database and relaxing it with the learned potential PET-OMat"}, "values": {"unscreened_plasma_energy_of_free_electrons_eV": null, "polarisation_of_plasmon_and_onset": "none, as they are those of the mean ε", "lowest_plasmon_eV": null, "interband_onset_eV": null, "reflectance_percent": {"450 nm": 40, "550 nm": 36, "633 nm": 32, "650 nm": 31}, "permittivity_at_633_nm": {"ε1": 11, "ε2": 5.5}, "interband_ε2": {"0.5 eV": 21, "0.75 eV": 29, "1 eV": 20, "1.25 eV": 13, "1.5 eV": 6.0, "2 eV": 5.6, "3 eV": 12, "5 eV": 14}, "colour_CIELAB": {"L*": 67, "a*": -3, "b*": -5, "C*": 6}, "sunlight_absorbed_by_an_opaque_piece_percent": 60, "daylight_through_a_10_nm_film_percent": 41, "width_of_hyperbolic_range_eV": 0.0, "absorption_of_a_small_sphere_in_water_um2_per_um3": {"400 to 700 nm": 7.9, "700 to 1350 nm": 7.4}, "mean_interband_ε2_from_800_to_2500_nm": 18}, "ground_state": {"method": "r²SCAN", "program": "dft", "energy_above_hull_meV_per_atom": 0, "magnetic_order": "ferromagnetic"}, "notes_on_the_results": {"notes": ["In this method it is a semimetal, whose few free carriers depend on how the Fermi level is smeared. Their plasma energy comes out about 1.1 eV (1.3 across c and 0.9 along c), which is too rough to count as a value, and the plasmon gets none either.", "Up to 8 eV, the mean ε₂ of the transitions between bands has local peaks of 34 at 0.8 eV and 15 at 5.2 eV. It is already over 1 at 0.3 eV, the lowest energy that is looked at, so no onset is given.", "At 633 nm, by axis, ε is 7.8 + 5.1i across c and 19 + 6.3i along c. Depending on the polarisation, it reflects 28% across c and 40% along c, a contrast of 13 points by the unrounded values.", "Between 0.5 and 5 eV, a small sphere of it in water absorbs with its most prominent peak at 1.46 eV, where its cross-section for each volume is 12 μm² per μm³ and ε is 0.17 + 7.9i for the polarisation that absorbs most. By 5 eV that cross-section has risen further, to 31. The sphere's plasmon needs ε₁ near −3.5 and a small ε₂.", "From 0.88 eV to 1.45 eV, ε₁ is negative for one polarisation and positive for another, and that is the widest of several such stretches. But to count as hyperbolic it has to be larger in size than ε₂ in both, and no such range is 0.05 eV wide. Within that stretch it comes nearest at 1.32 eV, where ε is −2.8 + 12i across c and 11 + 5.4i along c.", "The remaining notes are on the crystal's structure and ground state.", "Spin–orbit coupling takes the ground state's density of states at the Fermi level from 0.19 to 0.15 per eV per atom."]}, "run_times": {"this_property": ["r²SCAN single point with independent-particle optics (5 atoms, 1,176 k-points, 40 empty bands, k·p interpolation between the k-points, spin-polarised): 44 min on 4 vCPUs (Intel Xeon)."]}}